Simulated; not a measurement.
{"formula": "Y3Ni8Ag", "space_group": "R3m", "property": "relaxed structure and formation energy", "method": {"name": "r²SCAN", "program": "dft", "known_error": "On magnetic metals in our tests, it missed measured formation enthalpies by 0.08 eV per atom and volumes by 2% on average. Its competing phases and elements may have used any of our builds. Put on one zero, their energies agreed within 0.13 meV per atom in nine of ten, but about one magnetic run in fifty ended in another state."}, "notes": ["A learned potential took the relaxation's first steps, and DFT finished it. No distortion of lower symmetry was looked for, except any that an order of spins or orbitals brings, so the crystal may be unstable against one.", "The hull is built from a list of measured and predicted phases of these elements, in the same method. Most of those were relaxed by a learned potential and then loosely by DFT, which in a few left the potential's cell as it was.", "In our tests the cohesive energies of 22 transition metals missed by 0.4 eV per atom on average, and a compound carries its elements' errors in proportion.", "The states at the Fermi level are averaged over about 0.1 eV.", "A label such as Y1 counts that element's sites, in the structure's order.", "The formation energy is relative to hcp Y (ferromagnetic in r²SCAN, unlike the real metal; the moments lower that metal by about 40 meV per Y atom), ferromagnetic fcc Ni and fcc Ag.", "Our list of phases has no other structure of this formula, so none was compared."], "caution": "Some of these results are doubtful; see the notes after them.", "structure": {"cell": {"a": 4.962, "c": 24.445}, "sites": [["Y", "3a", 0, 0, 0], ["Y", "3a", 0, 0, 0.1297], ["Y", "3a", 0, 0, 0.5152], ["Ni", "3a", 0, 0, 0.3188], ["Ni", "3a", 0, 0, 0.819], ["Ni", "9b", 0.1675, 0.8325, 0.4022], ["Ni", "9b", 0.1687, 0.8313, 0.9024], ["Ag", "3a", 0, 0, 0.6352]], "relaxed_in": "r²SCAN", "before_relaxation": {"source": "a calculated one from the Alexandria database", "space_group": "R3m", "cell": {"a": 5.018, "c": 24.657}, "sites": [["Y", "3a", 0, 0, 0], ["Y", "3a", 0, 0, 0.1297], ["Y", "3a", 0, 0, 0.515], ["Ni", "3a", 0, 0, 0.3189], ["Ni", "3a", 0, 0, 0.8189], ["Ni", "9b", 0.1671, 0.8329, 0.4023], ["Ni", "9b", 0.1686, 0.8314, 0.9021], ["Ag", "3a", 0, 0, 0.6352]]}}, "values": {"formation_energy_eV_per_atom": -0.321, "energy_above_hull_meV_per_atom": 18, "cohesive_energy_eV_per_atom": 4.69, "band_gap_eV": 0.0, "states_at_fermi_level_per_eV_per_atom": 0.67, "unenhanced_sommerfeld_coefficient_mJ_per_K2_per_mol_of_atoms": 1.57, "density_g_per_cm3": 8.07, "volume_Å3_per_atom": 14.48, "magnetic_order": "ferromagnetic", "kind_of_order_is_decided_in_this_method": false, "net_moment_μB_per_formula_unit": 0.97, "dimensions_of_bonding": 3, "is_polar": true, "nearest_neighbours_Å": {"Ni–Ni": 2.45, "Y–Ni": 2.79, "Ni–Ag": 2.84}, "neighbours": {"Y1": "12 Ni (3 at 2.79, 3 at 2.89 and 6 at 3.00 Å), 3 Ag at 2.97 Å and 1 Y at 3.17 Å", "Y2": "12 Ni (6 at 2.89, 3 at 2.92 and 3 at 2.95 Å) and 4 Y (3 at 3.14 and 1 at 3.17 Å)", "Y3": "12 Ni (6 at 2.81, 3 at 2.95 and 3 at 3.12 Å), 1 Ag at 2.93 Å and 3 Y at 3.14 Å", "Ni1": "6 Ni (3 at 2.48 and 3 at 2.49 Å), 3 Y at 2.89 Å and 3 Ag at 2.89 Å [icosahedron]", "Ni2": "6 Ni (3 at 2.49 and 3 at 2.50 Å) and 6 Y (3 at 2.92 and 3 at 2.95 Å) [icosahedron]", "Ni3": "6 Ni (2 at 2.47 and 4 at 2.49 Å), 1 Ag at 2.84 Å and 5 Y (2 at 2.89, 2 at 3.00 and 1 at 3.12 Å) [icosahedron]", "Ni4": "6 Ni at 2.45 to 2.51 Å, 4 Y (1 at 2.79, 2 at 2.81 and 1 at 2.95 Å) and 2 Ag at 2.96 Å [icosahedron]", "Ag": "12 Ni (3 at 2.84, 3 at 2.89 and 6 at 2.96 Å) and 4 Y (1 at 2.93 and 3 at 2.97 Å)"}, "lowest_mixture_of_other_formulas": [{"formula": "YNi3", "space_group": "R-3m", "share_of_atoms": 0.5, "formation_energy_eV_per_atom": -0.349, "structure_is_from": "the Materials Project"}, {"formula": "Y2Ni7", "space_group": "R-3m", "share_of_atoms": 0.375, "formation_energy_eV_per_atom": -0.335, "structure_is_from": "the Materials Project"}, {"formula": "YAg2", "space_group": "I4/mmm", "share_of_atoms": 0.125, "formation_energy_eV_per_atom": -0.315, "structure_is_from": "the Materials Project"}], "energy_above_that_mixture_meV_per_atom": 18}, "notes_on_the_results": {"notes": ["The magnetic order is undecided, since the lowest states are too close to rank with confidence. DFT often gives a metal weak moments that the real one lacks, so this one's may not be real."]}, "run_times": {"relaxation_and_ground_state": ["The learned potential PET-OMat, first guess at the structure, which DFT may not use (12 atoms): 11 s on 4 vCPUs (AMD EPYC).", "r²SCAN single point, 9 runs (12 atoms): from 17 s (196 k-points, light settings) to 41 s (500 k-points) on 4 vCPUs (AMD EPYC), summing to 4.6 min.", "r²SCAN single point, 2 runs (12 atoms, spin-polarised): 19 s (500 k-points) and 26 s (196 k-points, light settings) on 16 vCPUs.", "r²SCAN relaxation (12 atoms, 256 k-points, spin-polarised, 5 steps): 22 s on 16 vCPUs (AMD EPYC).", "r²SCAN single point with band energies (12 atoms, 500 k-points, bands at 150 k-points, spin-polarised): 35 s on 16 vCPUs (AMD EPYC).", "Together these used 46 vCPU-minutes."]}}